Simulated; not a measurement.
{"formula": "CuAuF5", "space_group": "P-1", "property": "orbital make-up of the electronic states", "method": {"name": "r²SCAN, with Löwdin's projections of the states", "program": "our DFT code", "known_error": "In our tests on 61 crystals, our DFT code and VASP agreed within 0.05 eV on a centre and 1 point on a share nine times in ten, but another choice of orbitals often changes a share by 10 to 60% of itself, and typically moves a centre by 0.1 eV, or by 0.3 for an early metal's d and 0.7 for a metal's p."}, "notes": ["Our DFT code projects the states on free atoms' orbitals, made orthogonal by Löwdin's method, and our own script averages over energy, so counts and shares are approximate.", "A shell's centre is the mean energy of the middle 80% of its filled states, over all its element's atoms, and its marks are the means around their 10% and 90% points. Its count includes its share of the bonds, so a formally empty shell has one too.", "What a shell has below the lowest energy that is counted, as in the 2s bands of N, O and F, is left out, so its count can be short.", "Energies are from the valence-band top, and states are counted down to −12 eV. A shell may have gaps between its marks, so its centre is a mean and needn't be a level. Weight in a distant band can pull a mark far out, and the centre too.", "The shares of the highest filled and the lowest empty state are means over any states that are degenerate with them. Those within 0.3 eV can differ, since a flatter band nearby can outweigh that state.", "The rest of the states lies in shells that aren't named, such as most elements' outer s, or in no orbital, as between the atoms. Most metals' empty p shells aren't projected on, so their neighbours' counts and shares take in part of that weight.", "These states are calculated without spin–orbit coupling, which would split Au 5d.", "The remaining notes are on the crystal's structure and ground state.", "r²SCAN can choose the wrong magnetic order, or give one to a crystal that really has none."], "caution": "The crystal's structure or ground state is in some doubt; see the notes after the results.", "structure": {"cell": {"a": 3.718, "b": 4.99, "c": 5.493, "alpha": 89.89, "beta": 83.06, "gamma": 71.29}, "sites": [["Cu", "1a", 0, 0, 0], ["Au", "1g", 0, 0.5, 0.5], ["F", "1d", 0.5, 0, 0], ["F", "2i", 0.1414, 0.6355, 0.1828], ["F", "2i", 0.1772, 0.7735, 0.6595]], "relaxed_in": "r²SCAN", "starting_structure": "a measured one from the Crystallography Open Database"}, "values": {"filled_shells": {"Cu 3d": {"electrons_per_atom": 9.1, "centre_eV": -2.08, "lower_mark_eV": -5.0, "upper_mark_eV": -0.6}, "Au 5d": {"electrons_per_atom": 8.7, "centre_eV": -3.77, "lower_mark_eV": -7.1, "upper_mark_eV": -1.6}, "F 2p": {"electrons_per_atom": 5.6, "centre_eV": -4.1, "lower_mark_eV": -6.7, "upper_mark_eV": -1.7}}, "shares_within_0.3_eV_of_the_valence_band_top_percent": {"Cu 3d": 70, "F 2p": 22, "Au 5d": 6, "the rest": 3}, "shares_within_0.3_eV_of_the_conduction_band_bottom_percent": {"Cu 3d": 43, "F 2p": 26, "Au 5d": 24, "the rest": 7}, "shares_of_the_highest_filled_state_percent": {"Cu 3d": 77, "F 2p": 20, "the rest": 2}, "shares_of_the_lowest_empty_state_percent": {"Cu 3d": 39, "Au 5d": 28, "F 2p": 26, "the rest": 7}}, "ground_state": {"method": "r²SCAN", "program": "our DFT code", "energy_above_hull_meV_per_atom": 0, "magnetic_order": "antiferromagnetic"}, "notes_on_the_results": {"notes": ["The remaining notes are on the crystal's structure and ground state.", "Without a U, the gap in r²SCAN of a compound with moments on an open d shell can be several times too narrow."]}, "run_times": {"this_property": ["Our DFT code, r²SCAN single point with density of states (14 atoms, 180 k-points, 960-point k-mesh for the density of states, spin-polarised): 64 s on 16 vCPUs (Intel Xeon)."]}}